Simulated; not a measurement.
{"formula": "LaNi4Ir", "space_group": "Cmmm", "property": "optical response and colour of a metal", "method": {"name": "r²SCAN", "program": "dft", "known_error": "In our tests on 21 metals, its reflectance near 633 nm missed the measured one by 4 percentage points in the median, but by 19 to 28 in copper, TiN and AuAl₂, and in an earlier test by 38 in VN."}, "notes": ["The spectrum is that of independent particles, without local fields or spin–orbit coupling. The free electrons' damping isn't calculated, but taken as 0.1 eV. The transitions between bands are smeared by 0.1 eV, and their lifetimes, which would smooth peaks and dips, are left out.", "A reflectance is a flat surface's at normal incidence, and the colour is that of its mirror reflection in daylight. They and ε are means over polarisations. The film is free-standing and has that mean ε, and the sunlight is AM1.5G. The sphere is far smaller than the wavelength, and a value for a range is a mean over photon energy.", "These are the figures of the magnetic order that is given, and can change much with that order. The plasma energy and colour can be far off if the moments are false. r²SCAN misplaces the f levels of La, so the transitions from or to them are unreliable.", "The lowest plasmon is taken as the first energy at which ε₁ rises through zero with an ε₂ under 2, or under 5 if that zero is sharp."], "caution": "The crystal's structure or ground state is in some doubt; see the notes after the results.", "structure": {"cell": {"a": 4.965, "b": 8.919, "c": 3.986}, "sites": [["La", "2a", 0, 0, 0], ["Ni", "4f", 0.25, 0.25, 0.5], ["Ni", "4i", 0, 0.3251, 0], ["Ir", "2c", 0.5, 0, 0.5]], "relaxed_in": "r²SCAN", "starting_structure": "a guess, made by putting other elements into another crystal's structure, and relaxing or resizing it with learned potentials"}, "values": {"unscreened_plasma_energy_of_free_electrons_eV": 3.82, "least_unscreened_plasma_energy_over_polarisations_eV": 3.21, "polarisation_of_plasmon_and_onset": "along c", "lowest_plasmon_eV": null, "interband_onset_eV": null, "reflectance_percent": {"450 nm": 58, "550 nm": 63, "633 nm": 64, "650 nm": 64}, "permittivity_at_633_nm": {"ε1": -7.2, "ε2": 28}, "interband_ε2": {"0.5 eV": 74, "0.75 eV": 57, "1 eV": 46, "1.25 eV": 38, "1.5 eV": 34, "2 eV": 26, "3 eV": 14, "5 eV": 7.3}, "plasmonic_quality_−ε1/ε2_at_633_nm": 0.26, "colour_CIELAB": {"L*": 83, "a*": 0, "b*": 4, "C*": 4}, "sunlight_absorbed_by_an_opaque_piece_percent": 36, "daylight_through_a_10_nm_film_percent": 19, "width_of_hyperbolic_range_eV": 0.0, "absorption_of_a_small_sphere_in_water_um2_per_um3": {"400 to 700 nm": 14, "700 to 1350 nm": 3.8}, "mean_interband_ε2_from_800_to_2500_nm": 48}, "ground_state": {"method": "r²SCAN", "program": "dft", "energy_above_hull_meV_per_atom": 3, "magnetic_order": "ferromagnetic"}, "notes_on_the_results": {"notes": ["The free electrons' plasma energy is 3.82 eV (3.2 along a, 4.0 along b and 4.2 along c). The plasmon is given for light polarised along c, where the crystal conducts best. That polarisation's ε₁ first rises through zero at 8.26 eV, but with an ε₂ of 2.1 that is too damped to count as a plasmon. With such a loss a zero counts only if its width is under a fifth of its energy, and this one's width is 2.87 eV. That polarisation has no plasmon up to 24 eV.", "For light polarised along c, the ε₂ of the transitions between bands is already over 1 at 0.3 eV, the lowest energy that is looked at, so no onset is given.", "At 633 nm, depending on the polarisation, it reflects 61% along a, 65% along b and 66% along c, a contrast of 6 points by the unrounded values.", "The absorption of a small sphere of it in water has no strong, clear peak between 0.5 and 5 eV, but rises to 73 μm² per μm³ by 5 eV. The sphere's plasmon needs ε₁ near −3.5 and a small ε₂.", "From 0.90 eV to 1.85 eV, ε₁ is negative for one polarisation and positive for another. But to count as hyperbolic it has to be larger in size than ε₂ in both, and no such range is 0.05 eV wide. Within that stretch it comes nearest at 1.24 eV, where ε is 7.0 + 33i along a, −3.4 + 43i along b and −16 + 42i along c.", "The remaining notes are on the crystal's structure and ground state.", "DFT often gives a metal weak moments that the real one lacks, so this one's may not be real."]}, "run_times": {"this_property": ["r²SCAN single point with independent-particle optics (6 atoms, 960 k-points, 480-point k-mesh for the optics, 117 bands, k·p interpolation between the k-points, spin-polarised): 2.6 min on 4 vCPUs (AMD EPYC)."]}}